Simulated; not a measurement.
{"formula": "VCl2", "space_group": "P-3m1", "property": "Bader charges", "method": {"name": "r²SCAN+U+rVV10 (U = 1 eV on V), with Bader's analysis of the density", "program": "our DFT code", "known_error": "In our tests on over 100 crystals, our DFT code's and VASP's mean charges of an element differed by 0.01 e in the median, and by about 0.3 e at most, in perchlorates, where our DFT code's match a calculation with all the electrons."}, "notes": ["A Bader charge is not an oxidation state: in a salt it's usually smaller, and in an alloy it also counts how the atoms share the space.", "Our own script averages the atoms' charges, and gives any maximum of the density on a bond between two like atoms of a non-metal or metalloid to those atoms.", "The remaining notes are on the crystal's structure and ground state.", "In our tests on five chlorides and bromides, the gap in r²SCAN with a U was up to 1.5 eV too narrow.", "r²SCAN+U+rVV10 can choose the wrong magnetic order, or give one to a crystal that really has none."], "caution": "The crystal's structure or ground state is in some doubt; see the notes after the results.", "structure": {"cell": {"a": 3.585, "c": 5.802}, "sites": [["V", "1a", 0, 0, 0], ["Cl", "2d", "1/3", "2/3", 0.2395]], "relaxed_in": "r²SCAN+U+rVV10 (U = 1 eV on V)", "starting_structure": "a calculated one from the Materials Project"}, "values": {"mean_charges_e": {"V": 1.44, "Cl": -0.72}, "mean_basin_volumes_Å3": {"V": 11.2, "Cl": 26.7}}, "ground_state": {"method": "r²SCAN+U+rVV10", "program": "our DFT code", "energy_above_hull_meV_per_atom": 0, "magnetic_order": "antiferromagnetic"}, "notes_on_the_results": {"notes": ["The remaining notes are on the crystal's structure and ground state.", "A non-collinear magnetic order, of which none was calculated, is likely to be lower.", "In its magnetic order, a distortion strains the crystal by up to 0.7% and shifts atoms by up to 0.03 Å, which is averaged out in the structure that is given."]}, "run_times": {"this_property": ["Our DFT code, r²SCAN+U+rVV10 single point with Bader charges (12 atoms, 288 k-points, spin-polarised): 36 s on 16 vCPUs (Intel Xeon)."]}}